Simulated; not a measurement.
{"formula": "NbS2Cl2", "space_group": "C2/m", "property": "Bader charges", "method": {"name": "r²SCAN+rVV10, with Bader's analysis of the density", "program": "our DFT code", "known_error": "In our tests on over 100 crystals, our DFT code's and VASP's mean charges of an element differed by 0.01 e in the median, and by about 0.3 e at most, in perchlorates, where our DFT code's match a calculation with all the electrons."}, "notes": ["A Bader charge is not an oxidation state: in a salt it's usually smaller, and in an alloy it also counts how the atoms share the space.", "Our own script averages the atoms' charges, and gives any maximum of the density on a bond between two like atoms of a non-metal or metalloid to those atoms.", "The remaining notes are on the crystal's structure and ground state.", "The gap in r²SCAN+rVV10 is typically 20 to 30% too narrow, by our tests."], "values": {"mean_charges_e": {"Nb": 1.87, "S": -0.32, "Cl": -0.61}, "mean_basin_volumes_Å3": {"Nb": 11.8, "S": 22.8, "Cl": 25.4}}, "structure": {"cell": {"a": 6.258, "b": 11.107, "c": 6.666, "beta": 110.84}, "sites": [["Nb", "4g", 0, 0.129, 0], ["S", "4i", 0.1513, 0, 0.326], ["S", "4i", 0.3448, 0, 0.1413], ["Cl", "8j", 0.2235, 0.2075, 0.769]], "relaxed_in": "r²SCAN+rVV10", "starting_structure": "a measured one from the Crystallography Open Database"}, "ground_state": {"method": "r²SCAN+rVV10", "program": "our DFT code", "energy_above_hull_meV_per_atom": 0, "magnetic_order": "none"}, "run_times": {"this_property": ["Our DFT code, r²SCAN+rVV10 single point with Bader charges (10 atoms, 180 k-points): 8 s on 16 vCPUs (AMD EPYC)."]}}